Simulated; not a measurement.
{"formula": "BaBr2", "space_group": "Pnma", "property": "an insulator's quasiparticle gap, as photoemission measures it", "method": {"name": "G₀W₀, starting from the crystal as relaxed in r²SCAN+rVV10", "program": "dft", "settings": {"start": "HSE06"}, "as_run": ["G₀W₀ from HSE06, by the DFT code, on the structure that r²SCAN+rVV10 relaxed in the DFT code, with the screening's full dependence on frequency and without spin–orbit coupling or phonons."], "by_quantity": ["band gap, least direct gap: G₀W₀ from HSE06"], "in_general": "One step of many-body perturbation theory corrects a starting functional's band edges for screened exchange and correlation. Excitons, phonons and spin–orbit coupling, which usually lower absorption edges, are left out. Started from r²SCAN it averaged 0.1 eV above 24 simple solids' measured gaps, and started from HSE06 0.3, scattering by 0.2. From r²SCAN, shallow filled d levels left gaps too narrow, by 1.4 eV in CuCl and 0.5 in ZnO, probably partly because our basis is incomplete. The DFT code calculates the quasiparticle levels. Our own scripts extrapolate them in plane waves and k-points, interpolate the corrections onto the crystal's denser bands, and for heavy atoms may estimate spin–orbit coupling from its effect in r²SCAN."}, "notes": ["G₀W₀ from HSE06, by the DFT code, on the structure that r²SCAN+rVV10 relaxed in the DFT code, with the screening's full dependence on frequency and without spin–orbit coupling or phonons."], "structure": {"cell": {"a": 8.232, "b": 4.932, "c": 9.921}, "sites": [["Ba", "4c", 0.2487, 0.25, 0.1199], ["Br", "4c", 0.0292, 0.25, 0.8294], ["Br", "4c", 0.1438, 0.25, 0.4312]], "relaxed_in": "r²SCAN+rVV10", "starting_structure": "a measured one from the Crystallography Open Database"}, "values": {"band_gap_by_G₀W₀_from_HSE06_in_eV": 7.0, "least_direct_gap_by_G₀W₀_from_HSE06_in_eV": 7.0, "excess_of_the_least_direct_gap_over_the_band_gap_by_G₀W₀_from_HSE06_in_eV": 0}, "notes_on_the_results": {"notes": ["Band gap by G₀W₀: 7.00 eV, direct, at Γ. Other k-points, in another valley or along a flat band, lie so near an edge in energy that whether the gap is direct is too close to tell. Taken at face value, the valence band is 0.02 eV lower at a point near k = (0.25, 0.17, 0) than at Γ. Here k is in the reciprocal axes of the conventional cell.", "In HSE06, G₀W₀'s two edge states lie 5.34 eV apart. With bare exact exchange in place of HSE06's exchange and correlation they would lie 12.0 eV apart, so screening takes back 5.0 eV. The quasiparticles' weights Z are 0.82 at the top and 0.85 at the bottom.", "Convergence: 16 k-points, with the screening and the empty bands cut off at 100 eV, give an unconverged 6.57 eV. Extrapolating the mesh, from 8 and 16 points, changes that by +0.01 eV. Extrapolating the basis, by runs with harder PAW files and cutoffs of up to 260 eV on a coarser mesh, from r²SCAN, and by a remainder that is fitted to higher cutoffs in small cells, changes it by +0.42 eV. The numerical error is about ±0.07 eV, mostly from the basis.", "Spin–orbit coupling narrows r²SCAN's gap by 0.16 eV."], "on_the_method": {"caveats": ["The numerical error is about ±0.07 eV, mostly from the basis."], "uncertainty_of_the_calculation": {"band gap": "0.07 eV"}}}, "run_times": {"this_calculation": ["G₀W₀@HSE06 quasiparticle energies with their ground state (12 atoms, 8 k-points, 963 bands, 100 eV screening cutoff): 1.8 h on 4 vCPUs (AMD EPYC).", "G₀W₀@HSE06 quasiparticle energies with their ground state (12 atoms, 16 k-points, 963 bands, 100 eV screening cutoff): 10 min on 16 vCPUs (AMD EPYC).", "G₀W₀@r²SCAN quasiparticle energies with their ground state, 2 runs (12 atoms, 2 k-points): 74 s (963 bands, 100 eV screening cutoff) and 2.2 min (1,072 bands, 105 eV screening cutoff) on 4 vCPUs (AMD EPYC).", "G₀W₀@r²SCAN quasiparticle energies with their ground state (12 atoms, 2 k-points, 2,027 bands, 165 eV screening cutoff): 3.8 min on 16 vCPUs (Intel Xeon).", "G₀W₀@r²SCAN quasiparticle energies with their ground state (12 atoms, 2 k-points, 3,923 bands, 260 eV screening cutoff): 10 min on 60 vCPUs (AMD EPYC).", "r²SCAN+rVV10 single point with band energies (12 atoms, 24 k-points, bands at 2 k-points): 13 s on 4 vCPUs (AMD EPYC).", "r²SCAN single point, 2 runs (12 atoms): 4 s (24 k-points) and 9 s (108 k-points) on 4 vCPUs (AMD EPYC).", "r²SCAN single point with band energies (12 atoms, 24 k-points, bands at 54 k-points): 5 s on 16 vCPUs (AMD EPYC).", "r²SCAN single point with band energies (12 atoms, 24 k-points, bands at 14 k-points): 7 s on 4 vCPUs (AMD EPYC).", "r²SCAN+SOC single point with band energies (12 atoms, 24 k-points, with a search for the band edges over many further k-points): 2.2 min on 16 vCPUs (AMD EPYC).", "Together these used 22 vCPU-hours."]}}